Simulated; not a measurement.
{"formula": "GdRh2", "space_group": "Fd-3m", "property": "surface energy and work function", "of": {"face": "(1 0 0)", "termination": "half a plane of Rh, with Gd at 0.94 Å beneath it as cut"}, "method": {"name": "r²SCAN on a slab", "program": "dft", "known_error": "In our r²SCAN tests on four faces of Fe and Ni, work functions were 0.25 to 1.0 eV too low, and Fe's mean surface energy matched measurement; other magnets' are untested."}, "notes": ["The slab was started in the crystal's magnetic order, and no other was tried at the face.", "The surface stress is rough: in our test on one face of a metal, it went from 0.8 to 1.9 N/m with the mesh and the thickness.", "The moments are sizes, for each element's outermost atoms, however deep those lie. Each is within a sphere whose radius is about 0.4 of its atom's shortest bond, so a change in that bond at the face changes the value by that alone.", "The cut leaves half of one plane on each side, and a face that ends in a whole plane can have very different values.", "The cut breaks 35.3 Gd–Rh (3.12 Å), 14.1 Rh–Rh (2.66 Å) and 7.1 Gd–Gd (3.26 Å) bonds per nm², for the two new faces together.", "The slab is bare and stoichiometric. A learned potential (PET-OMat, with Tb for Gd) chose its cut and starting positions, from which r²SCAN relaxed it. A reconstruction may have been missed, and no other thickness was tried.", "The remaining notes are on the crystal's structure and ground state.", "r²SCAN can choose the wrong magnetic order in a metal."], "values": {"surface_energy_J_per_m2": 1.92, "work_function_eV": 3.66, "tensile_surface_stress_averaged_over_directions_N_per_m": 2.1, "outer_atoms_move_out_from_slab_middle_A": {"Rh": -0.2}, "moment_within_spheres_of_topmost_atoms_μB": {"Gd": 7.09}, "their_moment_within_spheres_in_the_crystal_μB": {"Gd": 7.13}}, "structure": {"origin_choice": 2, "cell": {"a": 7.523}, "sites": [["Gd", "8a", 0.125, 0.125, 0.125], ["Rh", "16d", 0.5, 0.5, 0.5]], "relaxed_in": "r²SCAN", "starting_structure": "a calculated one from the Materials Project", "slab": {"atoms": 36, "thickness_A": 11.3, "surface_cell": {"a": 5.32, "b": 10.64, "gamma": 90.0}}}, "ground_state": {"method": "r²SCAN", "program": "dft", "energy_above_hull_meV_per_atom": 0, "magnetic_order": "ferromagnetic"}, "notes_on_the_results": {"notes": ["Another cut of this face gives 1.98 J/m², as the mean of its two sides.", "Another cut of this face gives 1.84 J/m²."]}, "run_times": {"this_property": ["The learned potential PET-OMat, first guess at the structure, which DFT may not use (6 atoms): 8 s on 4 vCPUs (AMD EPYC).", "The learned potential PET-OMat, screening and relaxations of candidate slabs, 3 runs (at most 96 atoms): from 52 s (1 face) to 91 s (7 faces) on 16 vCPUs (AMD EPYC), summing to 3.4 min.", "r²SCAN relaxation in a fixed cell, 8 runs (spin-polarised, cell with vacuum): from 33 s (18 atoms, 49 k-points, 4 steps) to 4.1 min (60 atoms, 21 k-points, 5 steps) on 16 vCPUs (AMD EPYC), summing to 18 min.", "r²SCAN single point, 12 runs (spin-polarised): from 39 s (18 atoms, 121 k-points, cell with vacuum) to 5.7 min (60 atoms, 44 k-points, cell with vacuum) on 16 vCPUs (AMD EPYC), summing to 34 min.", "r²SCAN single point, 3 runs (6 atoms, spin-polarised): from 1.7 min (1,815 k-points) to 3.0 min (1,914 k-points) on 4 vCPUs (AMD EPYC), summing to 6.8 min.", "Together these used 15 vCPU-hours.", "These runs were for 8 cuts of its faces together."]}}